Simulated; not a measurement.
{"formula": "Sr3Al4O9", "space_group": "P-1", "property": "Seebeck coefficient against doping and temperature", "of": {"carriers": "electrons"}, "method": {"name": "Boltzmann equation at a constant relaxation time, on HSE06's bands with spin–orbit coupling, as our own script fitted them to its levels and r²SCAN's", "program": "The DFT code and BoltzTraP2 26.3.1", "known_error": "In our only tests with gaps over 1 eV in r²SCAN, on three oxides and TiCoSb, whose gaps reach 2.2 eV, it fell short of all 14 measured coefficients, typically by a third. Our checks add no k-points between the lines that a note describes, so a value can occasionally be off by several times what they show, above all where many bands cross near an edge, as in a supercell."}, "notes": ["Each mass is that of one parabolic band with as many electrons and the same conductivity or Seebeck coefficient.", "The values without an axis are for grains of all orientations side by side. In so low a symmetry the axes are the conductivity's principal ones, which are found anew at each doping and temperature.", "While one sign of carrier conducts, the coefficient depends on how the relaxation time changes with energy, and not on its length. The second set of values has scattering in proportion to the density of states, which in doped crystals missed measurements by more, nearly always falling short, and sometimes had the wrong sign.", "The highest power factor is sought among the dopings of 10¹⁷ to 10²¹ per cm³ that give the coefficient the carriers' own sign, and leave the Fermi level within 0.5 eV of the gap.", "Doping only moves the Fermi level in the static crystal's bands, which is crude at 10²¹ per cm³. Phonon drag and polarons are left out, and whether the crystal can be so doped or so heated isn't calculated.", "The remaining notes are on the crystal's structure and ground state.", "The gap in r²SCAN is typically 20 to 30% too narrow, by our tests."], "caution": "Some of these results are doubtful; see the notes after them.", "values": {"net_doping_per_cm3": [1e+18, 1e+19, 1e+20, 1e+21], "seebeck_coefficient_microvolt_per_K": {"300 K": [-385, -196, -60, null], "600 K": [-475, -280, -111, null], "900 K": [-528, -332, -150, null]}, "seebeck_coefficient_with_scattering_by_density_of_states_microvolt_per_K": {"300 K": [-340, -156, -38, null], "600 K": [-428, -235, -76, null], "900 K": [-479, -284, -108, null]}, "seebeck_coefficient_by_axis_microvolt_per_K": {"best conducting": {"300 K": [-385, -196, -60, null], "600 K": [-476, -281, -111, null], "900 K": [-529, -332, -151, null]}, "second": {"300 K": [-385, -196, -60, null], "600 K": [-475, -280, -110, null], "900 K": [-528, -332, -150, null]}, "third": {"300 K": [-385, -196, -60, null], "600 K": [-475, -280, -110, null], "900 K": [-528, -332, -150, null]}}, "conductivity_over_relaxation_time_1e18_per_ohm_m_s": {"300 K": [0.064, 0.64, 6.1, null], "600 K": [0.063, 0.62, 6.0, null], "900 K": [0.061, 0.61, 5.9, null]}, "conductivity_over_relaxation_time_by_axis_1e18_per_ohm_m_s": {"best conducting": {"300 K": [0.067, 0.66, 6.4, null], "600 K": [0.065, 0.65, 6.3, null], "900 K": [0.063, 0.63, 6.1, null]}, "second": {"300 K": [0.064, 0.64, 6.1, null], "600 K": [0.063, 0.62, 6.0, null], "900 K": [0.061, 0.61, 5.9, null]}, "third": {"300 K": [0.062, 0.62, 5.9, null], "600 K": [0.06, 0.6, 5.8, null], "900 K": [0.059, 0.59, 5.7, null]}}, "fermi_level_above_the_conduction_band_bottom_eV": {"300 K": [-0.05, 0.02, 0.17, null], "600 K": [-0.16, -0.03, 0.16, null], "900 K": [-0.28, -0.1, 0.14, null]}, "conductivity_mass_in_electron_masses": {"300 K": [0.44, 0.44, 0.46, null], "600 K": [0.45, 0.45, 0.47, null], "900 K": [0.46, 0.46, 0.48, null]}, "seebeck_mass_in_electron_masses": {"300 K": [0.43, 0.43, 0.44, null], "600 K": [0.43, 0.44, 0.44, null], "900 K": [0.44, 0.44, 0.44, null]}, "highest_power_factor_over_relaxation_time_1e10_W_per_m_K2_s": {"300 K": 2.7, "600 K": 7.6, "900 K": 13}, "doping_at_that_power_factor_per_cm3": {"300 K": 2e+19, "600 K": 7e+19, "900 K": 1e+20}, "seebeck_coefficient_at_that_power_factor_microvolt_per_K": {"300 K": -134, "600 K": -135, "900 K": -137}, "gap_of_these_bands_eV": 5.56}, "structure": {"cell": {"a": 6.631, "b": 7.902, "c": 9.542, "alpha": 84.87, "beta": 73.1, "gamma": 73.84}, "sites": [["Sr", "2i", 0.0526, 0.0564, 0.1901], ["Sr", "2i", 0.1812, 0.5686, 0.1693], ["Sr", "2i", 0.3081, 0.2129, 0.4568], ["Al", "2i", 0.2556, 0.7386, 0.4395], ["Al", "2i", 0.3306, 0.5546, 0.7354], ["Al", "2i", 0.3986, 0.1757, 0.8008], ["Al", "2i", 0.4335, 0.8121, 0.9189], ["O", "2i", 0.0265, 0.8097, 0.3748], ["O", "2i", 0.2056, 0.7211, 0.6301], ["O", "2i", 0.2137, 0.3771, 0.7786], ["O", "2i", 0.2586, 0.0194, 0.8881], ["O", "2i", 0.297, 0.6557, 0.901], ["O", "2i", 0.3024, 0.2384, 0.1959], ["O", "2i", 0.3904, 0.5237, 0.3621], ["O", "2i", 0.4152, 0.8036, 0.1064], ["O", "2i", 0.4347, 0.8818, 0.3816]], "relaxed_in": "r²SCAN", "starting_structure": "a guess, made by putting other elements into another crystal's structure, and relaxing or resizing it with learned potentials"}, "ground_state": {"method": "r²SCAN", "program": "dft", "energy_above_hull_meV_per_atom": 0, "magnetic_order": "none"}, "notes_on_the_results": {"notes": ["The bands are r²SCAN's, corrected by a fit to HSE06's own levels at 37 k-points. Near the edges the fit misses a point that is left out of it by about 2 meV, on average.", "The bands have a gap of 5.56 eV, against a gap of 4.54 eV in r²SCAN with spin–orbit coupling.", "Within 0.3 eV of their bottom, the conduction bands have minima at Γ (one valley).", "The sums count the calculated bands' states within 1.2 eV of the band edges, with BoltzTraP2's limit on the Fermi function's argument (fd._FD_XMAX) set to 60. For the second set, our script finds the mean squared velocity at each energy in bins of 0.005 meV, on up to eight randomly shifted k-meshes.", "BoltzTraP2 interpolated the bands from 964 k-points that symmetry leaves distinct, and misses further points near the edges by about 1 meV. The crystal's lattice planes lie up to 9.1 Å apart, so each k-point near a band edge was put on a line of 16 across the zone, at right angles to those planes. As a check, the sums were repeated with lines of half as many, and with a Fourier series that is smoother from one line to the next, each time with other random shifts. That changes the given tables of Seebeck coefficients and conductivities by 1% or less, with a coefficient's size taken as at least 86 μV/K and at most 500.", "A null Seebeck coefficient at one doping is where the Fermi level would lie over 0.5 eV beyond the gap, which wasn't calculated."]}, "run_times": {"this_property": ["r²SCAN+SOC single point with band energies, 5 runs (32 atoms, 24 k-points): from 20 s (bands at 7 k-points) to 60 s (bands at 51 k-points) on 16 vCPUs (AMD EPYC), summing to 4.1 min.", "Gaussian-process model of a hybrid's correction to the bands, 3 runs: 1 to 2 s each on 4 vCPUs (AMD EPYC), summing to 5 s.", "HSE06+SOC single point with band energies, 4 runs (32 atoms, 12 k-points, light settings): from 78 s (bands at 6 k-points) to 98 s (bands at 9 k-points) on 32 vCPUs (AMD EPYC), summing to 5.9 min.", "r²SCAN+SOC single point with band energies, 10 runs (32 atoms, 24 k-points): from 82 s to 2.6 min (both of those: bands at 84 k-points) on 16 vCPUs (Intel Xeon), summing to 17 min.", "BoltzTraP2, band interpolation and Boltzmann transport, 3 runs (32 atoms, 22 bands): from 26 s to 31 s (both of those: 964 irreducible k-points) on 4 vCPUs (AMD EPYC), summing to 84 s.", "BoltzTraP2, band interpolation and search for valleys (32 atoms, 22 bands, 132 irreducible k-points): 3 s on 4 vCPUs (AMD EPYC).", "Together these used 9.0 vCPU-hours."]}}